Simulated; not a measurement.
{"formula": "La3Pd4Ga4", "space_group": "Immm", "property": "optical response and colour of a metal", "method": {"name": "r²SCAN", "program": "dft", "known_error": "In our tests on 21 metals, its reflectance near 633 nm missed the measured one by 4 percentage points in the median, but by 19 to 28 in copper, TiN and AuAl₂, and in an earlier test by 38 in VN."}, "notes": ["The spectrum is that of independent particles, without local fields or spin–orbit coupling. The free electrons' damping isn't calculated, but taken as 0.1 eV. The transitions between bands are smeared by 0.1 eV, and their lifetimes, which would smooth peaks and dips, are left out.", "A reflectance is a flat surface's at normal incidence, and the colour is that of its mirror reflection in daylight. They and ε are means over polarisations. The film is free-standing and has that mean ε, and the sunlight is AM1.5G. The sphere is far smaller than the wavelength, and a value for a range is a mean over photon energy. The dip is the lowest clear local minimum from 390 to 750 nm, and its place is only rough.", "r²SCAN misplaces the f levels of La, so the transitions from or to them are unreliable.", "The lowest plasmon is taken as the first energy at which ε₁ rises through zero with an ε₂ under 2, or under 5 if that zero is sharp. The strongest peak of energy loss can lie far higher. Over 8 eV ε₁ often grazes zero, so the plasmon can be many eV wide, and another zero could have counted. Its energy hasn't been tested against measurement."], "values": {"unscreened_plasma_energy_of_free_electrons_eV": 3.64, "least_unscreened_plasma_energy_over_polarisations_eV": 2.49, "polarisation_of_plasmon_and_onset": "along a", "lowest_plasmon_eV": 11.73, "interband_onset_eV": null, "reflectance_percent": {"450 nm": 43, "550 nm": 47, "633 nm": 55, "650 nm": 58}, "permittivity_at_633_nm": {"ε1": -4.6, "ε2": 9.5}, "dip_in_reflectance": {"wavelength_nm": 400, "reflectance_percent": 36}, "interband_ε2": {"0.5 eV": 87, "0.75 eV": 59, "1 eV": 37, "1.25 eV": 22, "1.5 eV": 15, "2 eV": 9.3, "3 eV": 7.5, "5 eV": 6.9}, "plasmonic_quality_−ε1/ε2_at_633_nm": 0.49, "colour_CIELAB": {"L*": 75, "a*": 4, "b*": 6, "C*": 7}, "sunlight_absorbed_by_an_opaque_piece_percent": 39, "daylight_through_a_10_nm_film_percent": 40, "width_of_hyperbolic_range_eV": 0.0, "absorption_of_a_small_sphere_in_water_um2_per_um3": {"400 to 700 nm": 26, "700 to 1350 nm": 6.0}, "mean_interband_ε2_from_800_to_2500_nm": 41}, "structure": {"cell": {"a": 4.113, "b": 4.434, "c": 25.969}, "sites": [["La", "2a", 0, 0, 0], ["La", "4j", 0.5, 0, 0.3534], ["Pd", "4i", 0, 0, 0.2522], ["Pd", "4j", 0.5, 0, 0.099], ["Ga", "4i", 0, 0, 0.4507], ["Ga", "4j", 0.5, 0, 0.1977]], "relaxed_in": "r²SCAN", "starting_structure": "a calculated one from the Alexandria database"}, "ground_state": {"method": "r²SCAN", "program": "dft", "energy_above_hull_meV_per_atom": 17, "magnetic_order": "none"}, "notes_on_the_results": {"notes": ["The free electrons' plasma energy is 3.64 eV (4.4 along a, 3.7 along b and 2.5 along c). The plasmon is given for light polarised along a, where the crystal conducts best. That polarisation's ε₁ first rises through zero at 1.98 eV, but with an ε₂ of 9.5 that is too damped to count as a plasmon. The lowest zero that is sharp, or has little loss, is the plasmon at 11.73 eV.", "For light polarised along a, the ε₂ of the transitions between bands is already over 1 at 0.3 eV, the lowest energy that is looked at, so no onset is given. A clear window, in which it stays under 1 just above the plasmon, is looked for only where the plasmon lies under 5 eV.", "At 633 nm, by axis, ε is −0.50 + 9.3i along a, −5.9 + 13i along b and −7.6 + 6.6i along c. Depending on the polarisation, it reflects 42% along a, 58% along b and 66% along c, a contrast of 24 points.", "The absorption of a small sphere of it in water has no strong, clear peak between 0.5 and 5 eV, but rises to 70 μm² per μm³ by 5 eV. The sphere's plasmon needs ε₁ near −3.5 and a small ε₂.", "From 3.46 eV to 4.75 eV, ε₁ is negative for one polarisation and positive for another, and that is the widest of several such stretches. But to count as hyperbolic it has to be larger in size than ε₂ in both, and no such range is 0.05 eV wide. Within that stretch it comes nearest at 3.92 eV, where ε is −2.8 + 9.2i along a, 1.9 + 7.2i along b and 1.3 + 9.0i along c.", "The remaining notes are on the crystal's structure and ground state.", "The crystal lies 17 meV per atom above another structure of this formula, one built by analogy with a form of La₃Pd₄Al₄, in space group Immm too but with its atoms arranged differently."]}, "run_times": {"this_property": ["r²SCAN single point with independent-particle optics (11 atoms, 288 k-points, 207 bands, k·p interpolation between the k-points): 8.2 min on 4 vCPUs (Intel Xeon)."]}}